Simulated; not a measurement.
{"formula": "C8H20I4N2Pb", "space_group": "P2_1/c", "property": "relaxed structure and formation energy", "method": {"name": "r²SCAN+rVV10", "program": "dft", "known_error": "On molecular and organic crystals with hydrogen in our tests, none with a Hubbard U, it put 14 formation energies 0.1 eV per atom below their measured enthalpies, and made volumes 5% too small, on average. Its competing phases and elements may have used any of our builds. Put on one zero, their energies agreed within 0.13 meV per atom in nine of ten, but about one magnetic run in fifty ended in another state."}, "notes": ["The values with spin–orbit coupling rest on a further run, with no atom moved. All the others leave it out.", "The hull is built from a list of measured and predicted phases of these elements, in the same method. Most of those were relaxed by a learned potential and then loosely by DFT, which in a few left the potential's cell as it was.", "Without spin–orbit coupling, which lowers free atoms of Tl, Pb, Bi and Po, the cohesive energy is too high.", "The formation energy leaves out zero-point energy, which matters with so much hydrogen, and in our tests those of compounds rich in N–H bonds lay 0.06 to 0.19 eV per atom below their measured enthalpies.", "An organic compound can lie far above the hull and still keep, since its bonds change only over high barriers.", "The groups are judged by their atoms' distances, and leave out bonds to metals.", "A label such as H1 counts that element's sites, in the structure's order.", "The formation energy is relative to N₂ molecules, H₂ molecules, fcc Pb, graphite and solid I₂.", "Our list of phases has no other structure of this formula, so none was compared.", "Without spin–orbit coupling, the gap in r²SCAN+rVV10 of a halide of Tl or Pb is typically about 10% too narrow.", "With spin–orbit coupling a gap in r²SCAN+rVV10 is usually too narrow, so it needn't be nearer the real one than the gap without."], "caution": "Some of these results are doubtful; see the notes after them.", "values": {"formation_energy_eV_per_atom": -0.237, "energy_above_hull_meV_per_atom": 108, "cohesive_energy_eV_per_atom": 3.86, "band_gap_eV": 2.5, "gap_is_direct": true, "least_direct_gap_eV": 2.5, "density_g_per_cm3": 3.04, "volume_Å3_per_atom": 13.42, "magnetic_order": "none", "formation_energy_with_spin_orbit_eV_per_atom": -0.228, "band_gap_with_spin_orbit_eV": 1.75, "least_direct_gap_with_spin_orbit_eV": 1.75, "covalent_groups_of_non_metals_per_formula_unit": {"C4H10N": 2}, "dimensions_of_bonding": 2, "is_polar": false, "nearest_neighbours_Å": {"N–H": 1.03, "H–C": 1.09, "H–I": 2.55, "Pb–I": 3.2}, "neighbours": {"N": "3 H (2 at 1.03 and 1 at 1.04 Å) and 1 C at 1.49 Å", "H1, H2 and H3": "1 N at 1.03 to 1.04 Å, facing 1 I at 2.55 to 2.72 Å (N–H···I 146 to 179°)", "H4, H5, H6, H7, H8, H9 and H10": "1 C at 1.09 Å", "Pb": "6 I (2 at 3.20 and 4 at 3.22 Å) [PbI₆ octahedron, angles 87 to 93°]", "C1": "1 H at 1.09 Å, 1 N at 1.49 Å and 2 C at 1.53 and 1.54 Å", "C2, C3 and C4": "2 H at 1.09 Å (109° apart) and 2 C at 1.53 to 1.55 Å (C–C–C 87 to 89°)", "I1": "1 H at 2.72 Å (bonded to another atom) and 2 Pb at 3.20 and 3.22 Å (Pb–I–Pb 145°)", "I2": "2 H at 2.55 and 2.61 Å (bonded to other atoms) and 1 Pb at 3.22 Å"}, "lowest_mixture_of_other_formulas": [{"formula": "CH4", "space_group": "I-43m", "share_of_atoms": 0.429, "formation_energy_eV_per_atom": -0.258, "structure_is_from": "the Materials Project"}, {"formula": "NH4I", "space_group": "P4/nmm", "share_of_atoms": 0.343, "formation_energy_eV_per_atom": -0.499, "structure_is_from": "the Materials Project"}, {"formula": "C", "share_of_atoms": 0.143}, {"formula": "PbI2", "space_group": "P6_3mc", "share_of_atoms": 0.086, "formation_energy_eV_per_atom": -0.732, "structure_is_from": "the Materials Project"}], "energy_above_that_mixture_meV_per_atom": 108}, "structure": {"cell": {"a": 13.156, "b": 8.268, "c": 9.03, "beta": 107.05}, "sites": [["N", "4e", 0.2049, 0.0106, 0.6777], ["H", "4e", 0.1361, 0.5293, 0.099], ["H", "4e", 0.1944, 0.0136, 0.7866], ["H", "4e", 0.2174, 0.1289, 0.6492], ["H", "4e", 0.2734, 0.719, 0.1903], ["H", "4e", 0.3169, 0.6607, 0.9454], ["H", "4e", 0.33, 0.0482, 0.493], ["H", "4e", 0.4088, 0.0817, 0.8106], ["H", "4e", 0.4312, 0.6121, 0.3991], ["H", "4e", 0.4804, 0.7193, 0.1681], ["H", "4e", 0.4818, 0.0173, 0.3556], ["Pb", "2a", 0, 0, 0], ["C", "4e", 0.2965, 0.5944, 0.1766], ["C", "4e", 0.3426, 0.5744, 0.0401], ["C", "4e", 0.4049, 0.5484, 0.2887], ["C", "4e", 0.4541, 0.5936, 0.1583], ["I", "4e", 0.0495, 0.6854, 0.8264], ["I", "4e", 0.2502, 0.0799, 0.0826]], "relaxed_in": "r²SCAN+rVV10", "before_relaxation": {"source": "a measured one from the Crystallography Open Database", "space_group": "P2_1/c", "cell": {"a": 13.355, "b": 8.356, "c": 9.058, "beta": 107.75}, "sites": [["N", "4e", 0.2052, 0.0137, 0.6751], ["H", "4e", 0.1461, 0.5273, 0.1063], ["H", "4e", 0.1968, 0.0173, 0.771], ["H", "4e", 0.2165, 0.1144, 0.6452], ["H", "4e", 0.281, 0.7036, 0.196], ["H", "4e", 0.3225, 0.6617, 0.9673], ["H", "4e", 0.326, 0.0326, 0.4886], ["H", "4e", 0.4085, 0.0764, 0.8158], ["H", "4e", 0.4279, 0.606, 0.3837], ["H", "4e", 0.4811, 0.6941, 0.1701], ["H", "4e", 0.4983, 0.0052, 0.3565], ["Pb", "2a", 0, 0, 0], ["C", "4e", 0.2963, 0.5889, 0.1793], ["C", "4e", 0.3409, 0.5721, 0.0422], ["C", "4e", 0.4031, 0.5389, 0.2895], ["C", "4e", 0.4512, 0.5848, 0.1596], ["I", "4e", 0.0461, 0.69, 0.8229], ["I", "4e", 0.2458, 0.0767, 0.083]]}}, "measured": ["Measured at 173 K: a = 13.355 Å, b = 8.356 Å, c = 9.058 Å and β = 107.75° (Billing and Lemmerer, CrystEngComm, 2007; COD 7202662). The relaxed volume is 2.5% smaller. In the measured cell, the relaxed fractional coordinates put every atom but H within 0.09 Å of its measured place, and every H within 0.24 Å. A measured place of H is often rough, above all where it was found with X-rays, which hardly see H and put it too near the atom that it is bonded to."], "notes_on_the_results": {"notes": ["DFT reaches this structure both by itself and after a learned potential has taken the relaxation's first steps. No distortion of lower symmetry was looked for, except any that an order of spins or orbitals brings, so the crystal may be unstable against one.", "Through its 6 I, Pb shares corners with 4 Pb (Pb–I–Pb 145°). That count leaves out N and C.", "The strongest bonds, judged by their lengths, form layers and separate C₄H₁₀N groups, and the shortest contact between those is H–H at 2.17 Å. That joins two of one kind of part, and not parts of different kinds. Between atoms other than H it is N–I at 3.57 Å.", "No moments survive from a start with parallel spins.", "The band gap is direct, at the zone-boundary point k = (0.5, 0, 0). The conduction bands are as low at Γ, to within 0.01 eV. Here k is in the reciprocal axes of the conventional cell.", "Its band edges weren't searched for again with spin–orbit coupling, so its gap with that may be too wide."]}, "run_times": {"relaxation_and_ground_state": ["The learned potential PET-MAD, first guess at the structure, which DFT may not use (70 atoms): 24 s on 4 vCPUs (Intel Xeon).", "r²SCAN+rVV10 single point, 3 runs (70 atoms, 12 k-points): from 12 s to 34 s (spin-polarised) on 16 vCPUs (Intel Xeon), summing to 72 s.", "r²SCAN+rVV10 relaxation, 4 runs (70 atoms): from 39 s (12 k-points, 6 steps) to 57 s (12 k-points, 10 steps) on 16 vCPUs (Intel Xeon), summing to 3.2 min.", "r²SCAN+rVV10 single point with band energies, 2 runs (70 atoms, 12 k-points): 19 s (bands at 10 k-points) and 72 s (bands at 44 k-points) on 16 vCPUs (Intel Xeon).", "r²SCAN+rVV10+SOC single point with band energies (70 atoms, 12 k-points, bands at 12 k-points): 46 s on 16 vCPUs (Intel Xeon).", "Together these used 1.8 vCPU-hours."]}}